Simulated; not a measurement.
{"formula": "LaMg3Ir2", "space_group": "C2/m", "property": "optical response and colour of a metal", "method": {"name": "r²SCAN", "program": "dft", "known_error": "In our tests on 21 metals, its reflectance near 633 nm missed the measured one by 4 percentage points in the median, but by 19 to 28 in copper, TiN and AuAl₂, and in an earlier test by 38 in VN."}, "notes": ["The spectrum is that of independent particles, without local fields or spin–orbit coupling. The free electrons' damping isn't calculated, but taken as 0.1 eV. The transitions between bands are smeared by 0.1 eV, and their lifetimes, which would smooth peaks and dips, are left out.", "A reflectance is a flat surface's at normal incidence, and the colour is that of its mirror reflection in daylight. They and ε are means over polarisations. The film is free-standing and has that mean ε, and the sunlight is AM1.5G. The sphere is far smaller than the wavelength, and a value for a range is a mean over photon energy.", "r²SCAN misplaces the f levels of La, so the transitions from or to them are unreliable.", "The lowest plasmon is taken as the first energy at which ε₁ rises through zero with an ε₂ under 2, or under 5 if that zero is sharp. The strongest peak of energy loss can lie far higher. Over 8 eV ε₁ often grazes zero, so the plasmon can be many eV wide, and another zero could have counted. Its energy hasn't been tested against measurement."], "values": {"unscreened_plasma_energy_of_free_electrons_eV": 2.89, "least_unscreened_plasma_energy_over_polarisations_eV": 2.47, "polarisation_of_plasmon_and_onset": "in the direction in which the crystal conducts best", "lowest_plasmon_eV": 11.61, "interband_onset_eV": null, "reflectance_percent": {"450 nm": 55, "550 nm": 56, "633 nm": 59, "650 nm": 59}, "permittivity_at_633_nm": {"ε1": -2.9, "ε2": 23}, "interband_ε2": {"0.5 eV": 60, "0.75 eV": 55, "1 eV": 41, "1.25 eV": 31, "1.5 eV": 26, "2 eV": 22, "3 eV": 14, "5 eV": 5.7}, "plasmonic_quality_−ε1/ε2_at_633_nm": 0.13, "colour_CIELAB": {"L*": 80, "a*": 2, "b*": 2, "C*": 3}, "sunlight_absorbed_by_an_opaque_piece_percent": 40, "daylight_through_a_10_nm_film_percent": 23, "width_of_hyperbolic_range_eV": 0.0, "absorption_of_a_small_sphere_in_water_um2_per_um3": {"400 to 700 nm": 16, "700 to 1350 nm": 4.8}, "mean_interband_ε2_from_800_to_2500_nm": 41}, "structure": {"cell": {"a": 16.422, "b": 4.163, "c": 8.473, "beta": 120.64}, "sites": [["La", "4i", 0.1458, 0, 0.2196], ["Mg", "4i", 0.0415, 0, 0.7115], ["Mg", "4i", 0.3193, 0, 0.0907], ["Mg", "4i", 0.3912, 0, 0.4895], ["Ir", "4i", 0.2066, 0, 0.7222], ["Ir", "4i", 0.496, 0, 0.1436]], "relaxed_in": "r²SCAN", "starting_structure": "a calculated one from the Alexandria database"}, "ground_state": {"method": "r²SCAN", "program": "dft", "energy_above_hull_meV_per_atom": 62, "magnetic_order": "none"}, "notes_on_the_results": {"notes": ["The free electrons' plasma energy is 2.89 eV (3.4 at 8° from c, 2.7 along b and 2.5 nearly perpendicular to the bc plane). The plasmon is given for light polarised in the direction in which the crystal conducts best. With the transitions between bands, the lowest plasmon lies at 11.61 eV, where that polarisation's ε₁ rises through zero and ε₂, with the free electrons' part, is 1.3.", "For light polarised in the direction in which the crystal conducts best, the ε₂ of the transitions between bands is already over 1 at 0.3 eV, the lowest energy that is looked at, so no onset is given. A clear window, in which it stays under 1 just above the plasmon, is looked for only where the plasmon lies under 5 eV.", "At 633 nm, depending on the polarisation, the reflectance runs from 57 to 60%, a contrast of 2 points by the unrounded values.", "The absorption of a small sphere of it in water has no strong, clear peak between 0.5 and 5 eV, but rises to 92 μm² per μm³ by 5 eV. The sphere's plasmon needs ε₁ near −3.5 and a small ε₂.", "From 0.37 eV to 1.94 eV, ε₁ is negative for one polarisation and positive for another. But to count as hyperbolic it has to be larger in size than ε₂ in both, and no such range is 0.05 eV wide. Within that stretch it comes nearest at 0.49 eV, where ε is −22 + 76i at 11° from c and 17 + 56i at 42° from a."]}, "run_times": {"this_property": ["r²SCAN single point with independent-particle optics (12 atoms, 225 k-points, 192 bands, k·p interpolation between the k-points): 39 s on 16 vCPUs (AMD EPYC)."]}}